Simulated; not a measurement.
{"reaction": "TiCl3(OPh) → TiCl3 + OPh", "what": "Loss of OPh from trichloro(phenoxo)titanium as a radical, in the gas", "ligands": {"OPh": "phenoxo"}, "about": "Each species is calculated as one uncharged molecule in vacuum, in its lowest form found, whatever its form in a real solid, liquid or vapour. Molecules are chosen to fill series, and some have never been made.", "series": ["Loss of OPh from MCl3(OPh) as a radical, in the gas", "Loss of X from TiCl3X as a radical, in the gas"], "method": {"program": "The DFT code, in Gaussian basis sets, with all electrons and scalar relativity (X2C).", "structures": "Shapes, conformers and spins were searched with the learned potential OrbMol-v2. The lowest few of each spin were then relaxed in PBE0-D3(BJ), which also gave the harmonic vibrations. That used x2c-TZVPPall on C and H, and the energies' basis on other atoms.", "energies": "Single points on those structures, each with a search for lower electronic states, in x2c-TZVPPall (quadruple zeta from K on) with added diffuse functions, and with no counterpoise correction. Open shells are unrestricted, and so is a singlet where that lowers it. Each species has the spin that is lowest in ωB97M-V, which is the main method. ωB97M(2) is a double hybrid. Its second-order term can fail badly for a partly filled d shell, above all in the first row.", "CCSD(T)": "On restricted Hartree–Fock orbitals, in x2c-TZVPPall, plus MP2's change on going to x2c-QZVPPall with added diffuse functions. Hf to Hg instead have cc-pwCVTZ-PP and cc-pwCVQZ-PP, with core potentials. The valence is correlated, with any shells just under it, and the rest is frozen. It isn't extrapolated to a complete basis.", "thermal_terms": "An ideal gas at 1 bar, of rigid rotors with PBE0-D3(BJ)'s unscaled harmonic vibrations. The entropy of modes under about 100 cm⁻¹ is damped by Grimme's formula. Only one conformer counts, so entropies and free energies of floppy molecules are rough. All the methods share these terms, and the spin–orbit shift.", "charges_and_bond_orders": "Intrinsic charges and spin populations come from the DFT code's own form of intrinsic atomic orbitals, and bond orders are Wiberg–Mayer indices in similar orbitals.", "spin_orbit_coupling": "Only degenerate radicals' first-order lowering is counted, from their PBE0 orbitals, or for a free atom from the DFT code's built-in PBE atom."}, "check_against_measurements": "This reaction counts as unchecked, as the check had too few cases like it. On 30 measured transition metals' bond enthalpies (nearly all to F, Cl or methyl, and none of them to Zr or Hf), ωB97M-V is off by a mean of 18 kJ/mol (4.8%), and passes the marks that were set beforehand.", "check_of_the_search": "Of 139 random reactions that were searched again, with 2.5 times the effort and other random starts, 0 of 263 species and 2 of 32 saddles came out over 4 kJ/mol lower. The largest fall in a barrier was 41 kJ/mol (13%). The reaction enthalpies moved by a mean of 0.1 kJ/mol (0.04%). That leaves out 1 whose repeat hadn't ended.", "doubts": ["Some of these results are doubtful; see the notes after them."], "products_less_reactants": {"enthalpy_at_298_K_kJ_per_mol": {"ωB97M-V": 294.3, "PBE0-D3(BJ)": 307.4, "r²SCAN-D4": 332.2, "ωB97M(2)": 328.9, "CCSD(T)": 331.0}, "agreement": "The 5 values agree on its sign. They span 38 kJ/mol, or 13% of ωB97M-V's.", "its_parts_kJ_per_mol": {"ωB97M-V electronic energy": 304.3, "spin–orbit shift": 0.0, "PBE0-D3(BJ) zero-point energy": -9.8, "heating to 298 K": -0.2}, "PBE0-D3(BJ)_entropy_at_298_K_J_per_mol_K": 167, "ωB97M-V_Gibbs_energy_at_1_bar_kJ_per_mol": {"298 K": 245, "500 K": 209, "700 K": 173}, "D3(BJ)_dispersion's_part_of_PBE0's_value_kJ_per_mol": 13.6}, "the_broken_bond_in_PBE0-D3(BJ)": {"ligand": "OPh", "distances_Å": {"Ti–O": 1.736}, "bond_order": 1.13, "relaxed_force_constant_N_per_m": 472, "ligand's_intrinsic_charge_e": -0.22, "ligand's_Bader_charge_e": -0.46, "electronic_energy_to_part_the_unrelaxed_fragments_kJ_per_mol": 368, "their_relaxation_afterwards_kJ_per_mol": {"the rest": -25, "the ligand": -25}}, "ceilings_on_the_rate": {"method": "A rough ceiling, as no path was searched: the equilibrium constant, times the rate at which the two products would rejoin if every collision of hard spheres 5 Å across did so, and at most kT/h. A barrier to rejoining, a change of spin or the need to line up makes the real rate lower, perhaps by powers of ten. It's the forward rate alone, in the high-pressure limit, so a small molecule at a reactor's pressure can be far slower, and a surface far faster. The rates aren't checked against measurements, and an error of 10 kJ/mol changes one 8-fold at 300 °C. The methods share their entropies, whose error can be tenfold too, and isn't in the spread.", "200 °C": {"log10_of_the_rate_per_s": {"ωB97M-V": -13.9, "PBE0-D3(BJ)": -15.3, "r²SCAN-D4": -18.0, "ωB97M(2)": -17.7, "CCSD(T)": -17.9}, "spread_across_methods_in_powers_of_ten": 4.2, "in_ωB97M-V": {"set_by": "the products' parting", "ΔH_kJ_per_mol": 292, "log10_of_the_prefactor_of_exp(−ΔH/RT)_per_s": 18.4}}, "300 °C": {"log10_of_the_rate_per_s": {"ωB97M-V": -8.2, "PBE0-D3(BJ)": -9.4, "r²SCAN-D4": -11.6, "ωB97M(2)": -11.3, "CCSD(T)": -11.5}, "spread_across_methods_in_powers_of_ten": 3.5, "in_ωB97M-V": {"set_by": "the products' parting", "ΔH_kJ_per_mol": 291, "log10_of_the_prefactor_of_exp(−ΔH/RT)_per_s": 18.4}}, "400 °C": {"log10_of_the_rate_per_s": {"ωB97M-V": -4.2, "PBE0-D3(BJ)": -5.2, "r²SCAN-D4": -7.1, "ωB97M(2)": -6.9, "CCSD(T)": -7.0}, "spread_across_methods_in_powers_of_ten": 2.9, "in_ωB97M-V": {"set_by": "the products' parting", "ΔH_kJ_per_mol": 290, "log10_of_the_prefactor_of_exp(−ΔH/RT)_per_s": 18.3}}}, "species": [{"species": "TiCl3(OPh)", "name": "trichloro(phenoxo)titanium", "formula": "C6H5Cl3OTi", "spin": "singlet", "starts_relaxed": {"by the learned potential": 24, "by DFT, until clearly higher": 2}, "in_PBE0-D3(BJ)": {"bonds_to_the_centre": [{"ligand": "Cl", "count": 3, "distances_Å": {"Ti–Cl": 2.184}, "bond_order": 1.01, "relaxed_force_constant_N_per_m": 251, "ligand's_intrinsic_charge_e": -0.35}, {"ligand": "OPh", "count": 1, "distances_Å": {"Ti–O": 1.736}, "bond_order": 1.13, "relaxed_force_constant_N_per_m": 472, "ligand's_intrinsic_charge_e": -0.22}], "angles_degrees": {"Cl–Ti–Cl": [110], "Cl–Ti–O": [108, 109]}, "centre's_charge_e": {"intrinsic": 1.27, "Bader": 2.14}, "dipole_moment_D": 3.37, "highest_filled_level_eV": -7.38, "orbital_gap_eV": 4.32, "zero_point_energy_kJ_per_mol": 261.0, "entropy_at_298_K_J_per_mol_K": 476, "strongest_harmonic_infrared_bands_[cm⁻¹,km/mol]": [[431, 70], [498, 314], [982, 209], [1306, 484], [1528, 132]], "atoms_Å": "Ti 0.000 0.000 0.000; Cl 1.117 0.782 1.707; Cl -1.608 -1.312 0.681; Cl -0.810 1.638 -1.197; C 2.662 -2.599 -1.505; C 3.475 -3.219 -2.439; C 3.497 -2.778 -3.754; C 2.700 -1.708 -4.138; C 1.883 -1.076 -3.217; C 1.873 -1.530 -1.905; O 1.079 -0.921 -0.999; H 2.629 -2.928 -0.474; H 4.094 -4.054 -2.135; H 4.134 -3.267 -4.480; H 2.714 -1.361 -5.164; H 1.255 -0.239 -3.495"}}, {"species": "TiCl3", "name": "titanium trichloride", "formula": "Cl3Ti", "spin": "doublet", "⟨S²⟩_in_ωB97M-V": 0.753, "starts_relaxed": {"by the learned potential": 16, "by DFT, until clearly higher": 5}, "in_PBE0-D3(BJ)": {"bonds_to_the_centre": [{"ligand": "Cl", "count": 3, "distances_Å": {"Ti–Cl": 2.19}, "bond_order": 0.99, "relaxed_force_constant_N_per_m": 248, "ligand's_intrinsic_charge_e": -0.4}], "angles_degrees": {"Cl–Ti–Cl": [120]}, "centre's_charge_e": {"intrinsic": 1.18, "Bader": 1.81}, "centre's_intrinsic_spin_population": 1.08, "dipole_moment_D": 0.0, "highest_filled_level_eV": -7.67, "orbital_gap_eV": 4.49, "zero_point_energy_kJ_per_mol": 9.9, "entropy_at_298_K_J_per_mol_K": 333, "strongest_harmonic_infrared_bands_[cm⁻¹,km/mol]": [[503, 340]], "atoms_Å": "Ti 0.000 0.000 0.000; Cl 0.498 -2.129 0.122; Cl -1.982 0.623 -0.694; Cl 1.484 1.506 0.572"}}, {"species": "OPh", "name": "phenoxyl radical", "formula": "C6H5O", "smiles": "[O]c1ccccc1", "spin": "doublet", "⟨S²⟩_in_ωB97M-V": 0.799}], "notes_on_the_results": {"doubts": ["ωB97M-V's reaction energy is 37 kJ/mol below CCSD(T)'s 341 (both electronic), so the main value is unsure."]}, "run_times": ["search over shapes, conformers and spins, with the learned potential OrbMol-v2, 3 runs (4 to 16 atoms): 17 to 98 s each on 4 vCPUs (AMD EPYC).", "PBE0-D3(BJ) relaxations and vibrations, in the DFT code (16 atoms): 486 s on 8 vCPUs (AMD EPYC).", "single points in four functionals, with PBE0's charges and bond orders, in the DFT code (16 atoms): 184 s on 8 vCPUs (AMD EPYC).", "PBE0-D3(BJ) relaxations and vibrations, in the DFT code, 2 runs (4 to 12 atoms): 124 to 280 s each on 4 vCPUs (AMD EPYC).", "single points in four functionals, with PBE0's charges and bond orders, in the DFT code, 2 runs (4 to 12 atoms): 59 to 112 s each on 4 vCPUs (AMD EPYC).", "CCSD(T) in a triple-zeta basis, and MP2 in a quadruple-zeta one, in the DFT code (16 atoms): 534 s on 32 vCPUs (AMD EPYC).", "CCSD(T) in a triple-zeta basis, and MP2 in a quadruple-zeta one, in the DFT code (4 atoms): 104 s on 8 vCPUs (AMD EPYC).", "CCSD(T) in a triple-zeta basis, and MP2 in a quadruple-zeta one, in the DFT code (12 atoms): 214 s on 16 vCPUs (AMD EPYC).", "PBE0-D3(BJ) single points of the two unrelaxed fragments, in the DFT code (4 atoms): 11 s on 8 vCPUs (AMD EPYC)."]}